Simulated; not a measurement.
{"formula": "CuAmOS", "space_group": "P4/nmm", "property": "optical response and colour of a metal", "method": {"name": "r²SCAN", "program": "dft", "known_error": "In our tests on 21 metals, its reflectance near 633 nm missed the measured one by 4 percentage points in the median, but by 19 to 28 in copper, TiN and AuAl₂, and in an earlier test by 38 in VN."}, "notes": ["The spectrum is that of independent particles, without local fields or spin–orbit coupling. The free electrons' damping isn't calculated, but taken as 0.1 eV. The transitions between bands are smeared by 0.1 eV, and their lifetimes, which would smooth peaks and dips, are left out.", "A reflectance is a flat surface's at normal incidence, and the colour is that of its mirror reflection in daylight. They and ε are means over polarisations. The film is free-standing and has that mean ε, and the sunlight is AM1.5G. The sphere is far smaller than the wavelength, and a value for a range is a mean over photon energy.", "r²SCAN puts the filled d bands of Cu too high, so any transitions from them begin too low, in a true metal by some tenths of an eV. These are the figures of the magnetic order that is given, and can change much with that order. The plasma energy and colour can be far off if the moments are false. Correlation, which makes the electrons of a narrow f band heavier, is left out, so the real plasma energies are probably lower. r²SCAN misplaces the f levels of Am, so the transitions from or to them are unreliable.", "The lowest plasmon is taken as the first energy at which ε₁ rises through zero with an ε₂ under 2, or under 5 if that zero is sharp. The strongest peak of energy loss can lie far higher. Over 8 eV ε₁ often grazes zero, so the plasmon can be many eV wide, and another zero could have counted. Its energy hasn't been tested against measurement.", "The remaining notes are on the crystal's structure and ground state.", "Nearly all the compounds of Am from which the hull is built are copies of like elements' compounds, so a missing competing phase is likelier than usual.", "A partly filled 5f shell has several states in r²SCAN, and a calculation can end in one that is up to 0.1 eV per atom above the lowest, with another gap and another ranking of the magnetic orders. In our tests against measurement, r²SCAN bound trivalent americium too weakly, by about 0.8 eV for each Am atom, and tetravalent by 0.4. So it can make americium divalent where it really isn't.", "The ground state's moments on americium are the spins alone, without the orbital moments that spin–orbit coupling brings. In trivalent americium, the usual kind, the orbital moment cancels the spin, so americium may really have no moment.", "r²SCAN puts the filled 5f levels of americium too high and the empty ones too low, which can close a gap, and then makes its magnetic order unreliable.", "r²SCAN can give a metal moments that are too large, or that the real one lacks, and can choose the wrong order."], "caution": "The crystal's structure or ground state is in some doubt; see the notes after the results.", "structure": {"origin_choice": 2, "cell": {"a": 3.868, "c": 8.476}, "sites": [["Cu", "2a", 0.75, 0.25, 0], ["Am", "2c", 0.25, 0.25, 0.3519], ["O", "2b", 0.75, 0.25, 0.5], ["S", "2c", 0.25, 0.25, 0.8349]], "relaxed_in": "r²SCAN", "starting_structure": "a guess, made by putting other elements into another crystal's structure, with its cell estimated from like compounds, by learned potentials and a fit to DFT's volumes"}, "values": {"unscreened_plasma_energy_of_free_electrons_eV": 0.87, "least_unscreened_plasma_energy_over_polarisations_eV": 0.66, "polarisation_of_plasmon_and_onset": "across c", "lowest_plasmon_eV": 16.08, "interband_onset_eV": null, "reflectance_percent": {"450 nm": 27, "550 nm": 23, "633 nm": 21, "650 nm": 20}, "permittivity_at_633_nm": {"ε1": 7.0, "ε2": 1.2}, "interband_ε2": {"0.5 eV": 8.8, "0.75 eV": 5.4, "1 eV": 4.0, "1.25 eV": 2.6, "1.5 eV": 2.0, "2 eV": 1.2, "3 eV": 4.9, "5 eV": 5.3}, "colour_CIELAB": {"L*": 55, "a*": -1, "b*": -7, "C*": 7}, "sunlight_absorbed_by_an_opaque_piece_percent": 77, "daylight_through_a_10_nm_film_percent": 77, "width_of_hyperbolic_range_eV": 0.0, "absorption_of_a_small_sphere_in_water_um2_per_um3": {"400 to 700 nm": 3.3, "700 to 1350 nm": 4.2}, "mean_interband_ε2_from_800_to_2500_nm": 4.2}, "ground_state": {"method": "r²SCAN", "program": "dft", "energy_above_hull_meV_per_atom": 2, "magnetic_order": "ferromagnetic"}, "notes_on_the_results": {"notes": ["The free electrons' plasma energy is 0.87 eV (1.0 across c and 0.7 along c). The plasmon is given for light polarised across c, where the crystal conducts best. That polarisation's ε₁ first rises through zero at 0.55 eV, but with an ε₂ of 8.5 that is too damped to count as a plasmon. The lowest zero that is sharp, or has little loss, is the plasmon at 16.08 eV.", "Up to 8 eV, the mean ε₂ of the transitions between bands has local peaks of 7.4 at 4.4 eV and 8.7 at 7.0 eV. For light polarised across c, the ε₂ of the transitions between bands is already over 1 at 0.3 eV, the lowest energy that is looked at, so no onset is given. A clear window, in which it stays under 1 just above the plasmon, is looked for only where the plasmon lies under 5 eV.", "At 633 nm, depending on the polarisation, it reflects 22% across c and 19% along c, a contrast of 3 points.", "Between 0.5 and 5 eV, a small sphere of it in water absorbs with its most prominent peak at 0.74 eV, where its cross-section for each volume is 6.4 μm² per μm³ and ε is 2.3 + 5.8i for the polarisation that absorbs most. By 5 eV that cross-section has risen further, to 33. The sphere's plasmon needs ε₁ near −3.5 and a small ε₂.", "From 0.44 eV to 0.55 eV, ε₁ is negative for one polarisation and positive for another. But to count as hyperbolic it has to be larger in size than ε₂ in both, and no such range is 0.05 eV wide. Within that stretch it comes nearest at 0.49 eV, where ε is −1.8 + 9.9i across c and 1.8 + 9.2i along c.", "The remaining notes are on the crystal's structure and ground state.", "Spin–orbit coupling takes the ground state's density of states at the Fermi level from 0.41 to 0.63 per eV per atom. So large a change may come from a sharp peak, and is then unreliable."]}, "run_times": {"this_property": ["r²SCAN single point with independent-particle optics (8 atoms, 648 k-points, 63 empty bands, k·p interpolation between the k-points, spin-polarised): 84 min on 4 vCPUs (Intel Xeon)."]}}